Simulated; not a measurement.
{"formula": "RbHoCdBr6", "space_group": "P-31c", "property": "refractive index and optical absorption", "method": {"name": "r²SCAN+rVV10 by independent particles, moved to HSE06's gap, without excitons, local fields, phonons or spin–orbit coupling", "program": "our DFT code", "known_error": "We have no test with 4f electrons held in the core, and in our tests on 54 other crystals with direct gaps over 1.2 eV, it missed the refractive index measured below the gap by 3% on average."}, "notes": ["The 4f electrons of Ho are held in the core, so every transition from or to them is missing, and the real crystal can absorb light below these onsets.", "The onsets rest on HSE06's gap, which is too narrow in such halides, and leave out excitons, which lower a real edge and so take back part of that error. In our tests on five, that gap lay from 1.5 eV under the measured edge of absorption to 0.3 above it.", "The remaining notes are on the crystal's structure and ground state.", "Ho is calculated as trivalent, with its 4f electrons held in the core, so their moment and levels are left out. Its PAW file is pslibrary's, regenerated with an added f projector that was set by agreement with VASP.", "The gap in r²SCAN+rVV10 is usually too narrow, but the 4f levels that are left out, above all Pr's and Tb's, can really lie inside a wide gap, and make the real one narrower still."], "values": {"refractive_index_at_long_wavelengths": 1.79, "electronic_permittivity": 3.19, "refractive_index_at_589_nm": 1.82, "refractive_index_at_589_nm_by_polarisation": {"across c": 1.83, "along c": 1.81}, "birefringence_at_long_wavelengths": 0.018, "birefringence_at_589_nm": 0.023, "abbe_number": 28, "onset_of_direct_absorption_at_1_per_μm_eV": 4.73, "onset_above_band_gap_eV": 0.05, "onset_of_direct_absorption_at_10_per_μm_eV": 5.09, "direct_absorption_at_589_nm_per_μm": 0, "efficiency_of_an_ideal_solar_cell_0.5_μm_thick_by_direct_absorption_percent": 0.0}, "structure": {"cell": {"a": 7.188, "c": 14.509}, "sites": [["Rb", "2b", 0, 0, 0], ["Ho", "2c", "1/3", "2/3", 0.25], ["Cd", "2d", "2/3", "1/3", 0.25], ["Br", "12i", -0.0002, 0.3754, 0.1385]], "relaxed_in": "r²SCAN+rVV10", "starting_structure": "a calculated one from the Alexandria database"}, "ground_state": {"method": "r²SCAN+rVV10", "program": "our DFT code", "energy_above_hull_meV_per_atom": 28, "magnetic_order_without_4f_moments": "none"}, "notes_on_the_results": {"notes": ["Every transition is moved up by 0.67 eV, which makes the least direct gap 4.68 eV, as in HSE06. That is also its band gap.", "The transition across r²SCAN+rVV10's least direct gap, at Γ, is weak: its Kane energy 2|p|²/m is 0.71 eV, as a mean over polarisations (1.1 across c and 0.00 along c). That is summed over the 2 transitions within about 0.03 eV of the lowest. The first transition at that point whose mean Kane energy is 1 eV or more lies 0.30 eV higher.", "Some polarisation reaches 1 per μm at 4.71 eV, and at 4.96 eV all of them do, a spread of 0.25 eV. By axis, it is first reached at 4.71 eV across c and 4.96 eV along c.", "Up to 12 eV, the mean ε₂, smoothed by 0.1 eV, has peaks of 2.3 at 5.6 eV, 3.2 at 6.5 eV, 3.3 at 7.1 eV and 5.9 at 8.4 eV."]}, "run_times": {"this_property": ["Our DFT code, HSE06 single point with band energies (18 atoms, 12 k-points, bands at 3 k-points): 70 s on 16 vCPUs (AMD EPYC).", "Our DFT code, r²SCAN+rVV10 single point with independent-particle optics (18 atoms, 32 k-points, 202 bands, k·p interpolation between the k-points): 3.2 min on 4 vCPUs (Intel Xeon).", "Our DFT code, r²SCAN+rVV10 single point with independent-particle optics (18 atoms, 32 k-points, 1 k-point for the optics, 61 empty bands): 91 s on 4 vCPUs (Intel Xeon).", "Together these used 37 vCPU-minutes."]}}